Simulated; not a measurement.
{"formula": "CdV2(P2O7)2", "space_group": "P-1", "property": "electric field gradients and quadrupole couplings", "method": {"name": "r²SCAN+U (U = 1 eV on V)", "program": "dft", "known_error": "In our tests on 74 crystals, none a known magnet or with a U, 83 quadrupole couplings lay typically 10% from the measured ones, but small ones can be far off, and in four salts with nearly degenerate d orbitals Fe's Mössbauer splittings were mostly 1.6 to 3 times too large."}, "notes": ["The gradients are for atoms at rest. Vzz is the tensor's principal value of largest size. A coupling is the size of eQVzz/h, for the isotope's tabulated quadrupole moment Q (Stone, IAEA, INDC(NDS)-0833, 2021). A site's number counts its element's sites in the structure's order.", "The gradients are those of the magnetic state, whose order, uneven filling of the orbitals or slight distortion can give a site a gradient or an asymmetry that the structure's symmetry forbids. Where it makes a site's atoms differ, the largest is given. An NQR line leaves out the hyperfine field of that order, which would split it.", "The remaining notes are on the crystal's structure and ground state.", "In our tests on oxides, the gap in r²SCAN with a U missed measured ones by 0.5 eV on average, and was about as often too wide as too narrow.", "r²SCAN+U can choose the wrong magnetic order, or give one to a crystal that really has none."], "caution": "Some of these results are doubtful; see the notes after them.", "structure": {"cell": {"a": 4.794, "b": 7.005, "c": 7.794, "alpha": 89.22, "beta": 87.81, "gamma": 73.06}, "sites": [["Cd", "1a", 0, 0, 0], ["V", "1b", 0, 0, 0.5], ["V", "1e", 0.5, 0.5, 0], ["P", "2i", 0.0323, 0.3847, 0.248], ["P", "2i", 0.3864, 0.2088, 0.7211], ["O", "2i", 0.076, 0.2224, 0.3786], ["O", "2i", 0.105, 0.6681, 0.9149], ["O", "2i", 0.1805, 0.0764, 0.7321], ["O", "2i", 0.1991, 0.4284, 0.6691], ["O", "2i", 0.3093, 0.4405, 0.2082], ["O", "2i", 0.3876, 0.8437, 0.4215], ["O", "2i", 0.492, 0.7768, 0.1011]], "relaxed_in": "r²SCAN+U (U = 1 eV on V)", "starting_structure": "a measured one from the Crystallography Open Database"}, "values": {"sites": {"Cd": {"Vzz_1e21_V_per_m2": 12.3, "asymmetry": 0.1}, "V1": {"Vzz_1e21_V_per_m2": -3.78, "asymmetry": 0.51, "Vzz_axis": "at 75° to its shortest bond (to O)", "isotope": "51V", "quadrupole_coupling_size_MHz": 4.76, "highest_NQR_line_MHz": 0.993}, "V2": {"Vzz_1e21_V_per_m2": 6.3, "asymmetry": 0.58, "Vzz_axis": "at 85° to its shortest bond (to O)", "isotope": "51V", "quadrupole_coupling_size_MHz": 7.92, "highest_NQR_line_MHz": 1.64}, "P1": {"Vzz_1e21_V_per_m2": 4.58, "asymmetry": 0.67}, "P2": {"Vzz_1e21_V_per_m2": 5.42, "asymmetry": 0.34}, "O1": {"Vzz_1e21_V_per_m2": 9.76, "asymmetry": 0.17, "isotope": "17O", "quadrupole_coupling_size_MHz": 6.04, "highest_NQR_line_MHz": 1.8}, "O2": {"Vzz_1e21_V_per_m2": 8.14, "asymmetry": 0.99, "isotope": "17O", "quadrupole_coupling_size_MHz": 5.04, "highest_NQR_line_MHz": 1.33}, "O3": {"Vzz_1e21_V_per_m2": 8.69, "asymmetry": 0.8, "isotope": "17O", "quadrupole_coupling_size_MHz": 5.38, "highest_NQR_line_MHz": 1.47}, "O4": {"Vzz_1e21_V_per_m2": 13.9, "asymmetry": 0.35, "isotope": "17O", "quadrupole_coupling_size_MHz": 8.59, "highest_NQR_line_MHz": 2.52}, "O5": {"Vzz_1e21_V_per_m2": 8.92, "asymmetry": 0.07, "isotope": "17O", "quadrupole_coupling_size_MHz": 5.52, "highest_NQR_line_MHz": 1.65}, "O6": {"Vzz_1e21_V_per_m2": 10.0, "asymmetry": 0.17, "isotope": "17O", "quadrupole_coupling_size_MHz": 6.19, "highest_NQR_line_MHz": 1.85}, "O7": {"Vzz_1e21_V_per_m2": 8.3, "asymmetry": 0.79, "isotope": "17O", "quadrupole_coupling_size_MHz": 5.14, "highest_NQR_line_MHz": 1.41}}}, "ground_state": {"method": "r²SCAN+U", "program": "dft", "energy_above_hull_meV_per_atom": 0, "magnetic_order": "ferromagnetic", "kind_of_order_is_decided_in_this_method": false}, "notes_on_the_results": {"notes": ["By Löwdin's projections, V1's d orbitals hold 3.15 electrons, and dxy + dx²−y² − (dxz + dyz)/2 − dz² is −0.63, with z along the axis of Vzz; V2's d orbitals hold 3.17 electrons, and dxy + dx²−y² − (dxz + dyz)/2 − dz² is +0.36, with z along the axis of Vzz. These counts move charge from anions to cations, so they compare only between sites with like neighbours, and to about 0.03 electron. A positive imbalance makes Vzz more positive, but uneven p orbitals, which aren't counted, often outweigh it.", "Where the asymmetry is near 1, Vzz's sign and axis say little.", "The remaining notes are on the crystal's structure and ground state.", "The magnetic order is undecided, since the lowest states are too close to rank with confidence.", "The gap depends on the order: in r²SCAN+U and on the same k-points, another state, with opposed spins and no net moment, has a gap that is 0.17 eV wider.", "The electrons with a U may settle in several states, and this is the lowest that a search found in this cell."]}, "run_times": {"this_property": ["r²SCAN+U single point with electric field gradients (21 atoms, 192 k-points, spin-polarised): 62 s on 16 vCPUs (AMD EPYC).", "r²SCAN+U single point (21 atoms, 192 k-points, spin-polarised): 65 s on 16 vCPUs (AMD EPYC).", "Together these used 34 vCPU-minutes."]}}